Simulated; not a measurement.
{"formula": "Zn2PAt", "space_group": "I-42d", "property": "refractive index and optical absorption", "method": {"name": "r²SCAN+rVV10 by independent particles, moved to HSE06's gap, without excitons, local fields, phonons or spin–orbit coupling", "program": "dft", "known_error": "In our tests on 54 crystals with direct gaps over 1.2 eV, it missed the refractive index measured below the gap by 3% on average, while Abbe numbers were about a quarter too high, and absorption near the edge was often only half the measured."}, "notes": ["If p, d or f levels of At form a band edge, spin–orbit coupling mixes them, which can shrink the spread between polarisations.", "The onsets share the error of HSE06's gap. We have no test against measurement on compounds of Po or At, and in our tests on 56 of Tl, Pb or Bi, HSE06 without spin–orbit coupling missed the measured gap by 0.5 eV on average, and was usually too wide.", "The remaining notes are on the crystal's structure and ground state.", "Nearly all the compounds of At from which the hull is built are copies of like elements' compounds, so a missing competing phase is likelier than usual.", "Spin–orbit coupling, left out unless a result names it, is strong in At. In our r²SCAN tests it raised four astatides' formation energies by 0.2 eV per At atom, lowered KAtF₄'s by as much, and narrowed the astatides' gaps by up to 0.9 eV.", "The gap in r²SCAN+rVV10 is typically 20 to 30% too narrow, by our tests.", "With spin–orbit coupling a gap in r²SCAN+rVV10 is usually too narrow, so it needn't be nearer the real one than the gap without."], "caution": "Some of these results are doubtful; see the notes after them.", "structure": {"cell": {"a": 6.008, "c": 11.649}, "sites": [["Zn", "8d", 0.1526, 0.25, 0.125], ["P", "4a", 0, 0, 0], ["At", "4b", 0, 0, 0.5]], "relaxed_in": "r²SCAN+rVV10", "starting_structure": "a guess, made by putting other elements into another crystal's structure, with its cell estimated from like compounds, by learned potentials and a fit to DFT's volumes"}, "values": {"refractive_index_at_long_wavelengths": 2.68, "electronic_permittivity": 7.18, "refractive_index_at_589_nm": 2.96, "refractive_index_at_589_nm_by_polarisation": {"across c": 3.0, "along c": 2.89}, "birefringence_at_long_wavelengths": 0.057, "birefringence_at_589_nm": 0.111, "abbe_number": null, "onset_of_direct_absorption_at_1_per_μm_eV": 2.24, "onset_above_band_gap_eV": 0.05, "onset_of_direct_absorption_at_10_per_μm_eV": 3.39, "direct_absorption_at_589_nm_per_μm": 0, "efficiency_of_an_ideal_solar_cell_0.5_μm_thick_by_direct_absorption_percent": 16.7}, "ground_state": {"method": "r²SCAN+rVV10", "program": "dft", "energy_above_hull_meV_per_atom": 0, "magnetic_order": "none"}, "notes_on_the_results": {"notes": ["Every transition is moved up by 0.43 eV, which makes the least direct gap 2.18 eV, as in HSE06. That is also its band gap.", "The transition across r²SCAN+rVV10's least direct gap, at Γ, is allowed: its Kane energy 2|p|²/m is 9.40 eV, as a mean over polarisations (14 across c and 0.00 along c). That is summed over the 2 transitions within about 0.03 eV of the lowest.", "Some polarisation reaches 1 per μm at 2.21 eV, and at 2.46 eV all of them do, a spread of 0.24 eV. By axis, it is first reached at 2.21 eV across c and 2.46 eV along c.", "Up to 9 eV, the mean ε₂, smoothed by 0.1 eV, has a peak of 17 at 5.1 eV.", "The mean index rises by 0.2339 from 656 to 486 nm, for an Abbe number of 8.4, which doesn't count, since the crystal absorbs at or near those wavelengths.", "Sunlight (AM1.5G) offers 10.9 mA/cm² above the band gap of 2.18 eV, of which a film 500 nm thick on a mirror, with no reflection at its front, absorbs 9.6. With only the radiative loss of a perfect absorber with that gap, a film's efficiency would be 16.7%.", "Spin–orbit coupling, which is left out, narrows the least direct gap by 0.48 eV, and may move the onsets by as much. The absorption at 589 nm could then be much stronger. A solar cell's efficiency could be far from this one."]}, "run_times": {"this_property": ["HSE06 single point with band energies (8 atoms, 75 k-points, bands at 4 k-points): 24 s on 16 vCPUs (AMD EPYC).", "r²SCAN+rVV10 single point with independent-particle optics, 2 runs (8 atoms, 75 k-points): 36 s (1 k-point for the optics, 15 empty bands) and 2.6 min (39 empty bands, k·p interpolation between the k-points) on 4 vCPUs (Intel Xeon).", "Together these used 19 vCPU-minutes."]}}